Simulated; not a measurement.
{"formula": "Li3YAc2Se6", "space_group": "C2/m", "property": "relaxed structure and formation energy", "method": {"name": "r²SCAN+rVV10", "program": "dft", "known_error": "On compounds with a large volume per atom in our tests, it missed measured formation enthalpies by 0.06 eV per atom and volumes by 1.7% on average."}, "notes": ["A learned potential took the relaxation's first steps, and DFT finished it. No distortion of lower symmetry was looked for, except any that an order of spins or orbitals brings, so the crystal may be unstable against one.", "The values with spin–orbit coupling rest on a further run, with no atom moved. All the others leave it out.", "The hull is built from a list of measured and predicted phases of these elements, in the same method. Most of those were relaxed by a learned potential and then loosely by DFT, which in a few left the potential's cell as it was.", "In our tests the cohesive energies of 22 transition metals missed by 0.4 eV per atom on average, and a compound carries its elements' errors in proportion.", "A label such as Li1 counts that element's sites, in the structure's order.", "The formation energy is relative to bcc Li, hcp Y (ferromagnetic in r²SCAN+rVV10, unlike the real metal; the moments lower that metal by about 40 meV per Y atom), fcc Ac and trigonal Se.", "Our list of phases has no other structure of this formula, so none was compared.", "Actinium has no stable isotope, so this crystal is radioactive.", "The gap in r²SCAN+rVV10 is typically 20 to 30% too narrow, by our tests."], "values": {"formation_energy_eV_per_atom": -1.977, "energy_above_hull_meV_per_atom": 26, "cohesive_energy_eV_per_atom": 4.73, "band_gap_eV": 2.07, "gap_is_direct": false, "least_direct_gap_eV": 2.15, "density_g_per_cm3": 5.75, "volume_Å3_per_atom": 24.96, "magnetic_order": "none", "formation_energy_with_spin_orbit_eV_per_atom": -1.974, "band_gap_with_spin_orbit_eV": 2.01, "least_direct_gap_with_spin_orbit_eV": 2.09, "dimensions_of_bonding": 3, "is_polar": false, "nearest_neighbours_Å": {"Li–Se": 2.48, "Y–Se": 2.86, "Ac–Se": 3.08}, "neighbours": {"Li1": "6 Se (2 at 2.82 and 4 at 2.93 Å) [LiSe₆ octahedron, angles 87 to 93°]", "Li2": "5 Se (1 at 2.48, 2 at 2.72 and 2 at 2.95 Å) [LiSe₅ square pyramid]", "Y": "6 Se (2 at 2.86 and 4 at 2.88 Å) [YSe₆ octahedron, angles 85 to 95°]", "Ac": "7 Se at 3.08 to 3.22 Å", "Se1": "3 Li (2 at 2.72 and 1 at 2.82 Å) and 3 Ac (2 at 3.08 and 1 at 3.17 Å)", "Se2": "1 Y at 2.86 Å, 2 Li at 2.95 Å and 3 Ac (2 at 3.13 and 1 at 3.22 Å)", "Se3": "3 Li (1 at 2.48 and 2 at 2.93 Å), 2 Y at 2.88 Å and 1 Ac at 3.18 Å"}, "shortest_distances_of_other_pairs_Å": {"Li–Li": 3.51, "Li–Y": 3.75, "Li–Ac": 3.93}, "lowest_mixture_of_other_formulas": [{"formula": "YAc3Se6", "space_group": "Pnnm", "share_of_atoms": 0.556, "formation_energy_eV_per_atom": -2.361, "structure_is_by_analogy": true}, {"formula": "Li2Se", "space_group": "Fm-3m", "share_of_atoms": 0.333, "formation_energy_eV_per_atom": -1.42, "structure_is_from": "the Materials Project"}, {"formula": "LiYSe2", "space_group": "R-3m", "share_of_atoms": 0.111, "formation_energy_eV_per_atom": -1.964, "structure_is_from": "the Materials Project"}], "energy_above_that_mixture_meV_per_atom": 26}, "structure": {"cell": {"a": 17.924, "b": 4.244, "c": 7.876, "beta": 90.7}, "sites": [["Li", "2a", 0, 0, 0], ["Li", "4i", 0.3781, 0, 0.774], ["Y", "2c", 0, 0, 0.5], ["Ac", "4i", 0.307, 0, 0.2446], ["Se", "4i", 0.1572, 0, 0.0254], ["Se", "4i", 0.1592, 0, 0.4728], ["Se", "4i", 0.4843, 0, 0.2541]], "relaxed_in": "r²SCAN+rVV10", "before_relaxation": {"source": "a calculated one from the Alexandria database", "space_group": "C2/m", "cell": {"a": 18.052, "b": 4.276, "c": 7.903, "beta": 90.79}, "sites": [["Li", "2a", 0, 0, 0], ["Li", "4i", 0.3777, 0, 0.7726], ["Y", "2c", 0, 0, 0.5], ["Ac", "4i", 0.3072, 0, 0.2443], ["Se", "4i", 0.1577, 0, 0.0255], ["Se", "4i", 0.1594, 0, 0.4733], ["Se", "4i", 0.484, 0, 0.2536]]}}, "notes_on_the_results": {"notes": ["Through its 6 Se, Li1 shares edges with 6 Li, 2 Y and 4 Ac, and corners with 4 Y and 2 Ac. Through its 5 Se, Li2 shares edges with 4 Li, 2 Y and 4 Ac, and corners with 5 Ac. Through its 6 Se, Y shares edges with 6 Li, 2 Y and 4 Ac, and corners with 4 Li and 2 Ac. Through its 7 Se, Ac shares edges with 6 Li, 2 Y and 6 Ac, and corners with 6 Li and 1 Y.", "No moments survive from a start with parallel spins.", "The band gap is indirect, from a point near k = (0, 0.13, 0) to a point near k = (1, 0.36, 0). The least direct gap lies at Γ. Here k is in the reciprocal axes of the conventional cell."]}, "run_times": {"relaxation_and_ground_state": ["The learned potential PET-MAD, first guess at the structure, which DFT may not use (12 atoms): 13 s on 4 vCPUs (AMD EPYC).", "r²SCAN+rVV10 single point, 2 runs (12 atoms): 38 s (25 k-points) and 1.7 min (36 k-points, spin-polarised) on 4 vCPUs (Intel Xeon).", "r²SCAN+rVV10 single point (12 atoms, 150 k-points): 29 s on 16 vCPUs (Intel Xeon).", "r²SCAN+rVV10 relaxation (12 atoms, 36 k-points, 8 steps): 62 s on 16 vCPUs (Intel Xeon).", "r²SCAN+rVV10 single point with band energies, 2 runs (12 atoms, 36 k-points): 26 s (bands at 87 k-points) and 29 s (bands at 50 k-points) on 16 vCPUs (Intel Xeon).", "r²SCAN+rVV10+SOC single point with band energies (12 atoms, 25 k-points, bands at 11 k-points): 52 s on 16 vCPUs (Intel Xeon).", "Together these used 63 vCPU-minutes."]}}